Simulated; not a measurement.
{"series": "Na in place of Ga at the dislocations of GaN", "what_changes": "the dislocation", "about": "These values are gathered from the members' own records, and the series may have further members that aren't given here. A pair of members is compared in the methods that have both. The methods disagree on it if two put it in opposite orders, each by more than any stated margin, and it's otherwise too close to tell if one is within that margin. Signs are counted likewise. A percentage is null where the mean size is within the margin. Agreement between methods doesn't show that they're right.", "quantities": [{"quantity": "the binding energy at the best place found, with the Fermi level at mid-gap unless a note says otherwise, in eV (positive for attraction)", "methods_and_checks": ["Plane-wave PAW DFT, on periodic arrays of dislocations 1 to 4 nm apart. r²SCAN relaxed the structures, and the other methods are single points. This kind of calculation missed its small check against measurements. In Si, r²SCAN binds neutral O 44% and neutral B 90% more strongly than measured, and neutral Au 53% more weakly, though measurements average over sites. A weaker check of sites, mostly against images of nitride alloys, passed with 9 of 10: in eight cases in GaN, AlN and diamond (four from one experiment) r²SCAN puts the solute on the observed side of the core, as its size alone would, and in GaN it picks the dislocation that gathers more Al, but not the one that gathers more Mg. Binding energies in other hosts, and the charge levels, are unchecked."], "members": [{"member": "perfect basal screw dislocation (shuffle set)", "note": "Its charge is −2 at the core and −2 in the perfect crystal.", "r²SCAN": 1.57, "HSE06": 1.57, "dielectric-dependent r²SCAN hybrid": 1.62}, {"member": "threading edge (a-type) dislocation (5/7 ring)", "note": "Its charge is +1 at the core and −2 in the perfect crystal. Its Fermi level is 51% of the way up the gap.", "r²SCAN": 2.17, "HSE06": 2.6, "dielectric-dependent r²SCAN hybrid": 2.43}, {"member": "threading edge (a-type) dislocation (8 ring)", "note": "Its charge is −1 at the core and −2 in the perfect crystal. Its record lists doubts.", "r²SCAN": 2.53, "HSE06": 2.67, "dielectric-dependent r²SCAN hybrid": 2.76}, {"member": "threading screw (c-type) dislocation", "note": "Its charge is +1 at the core and −2 in the perfect crystal.", "r²SCAN": 2.96, "HSE06": 3.43, "dielectric-dependent r²SCAN hybrid": 3.36}, {"member": "threading mixed (a+c) dislocation", "note": "Its charge is 0 at the core and −2 in the perfect crystal. Its record lists doubts.", "r²SCAN": 2.75, "HSE06": 3.14, "dielectric-dependent r²SCAN hybrid": 2.93}], "agreement": {"margin": 0.03, "all methods": {"on_each_member's_sign": {"agree": 5, "disagree": 0}, "on_each_pair's_order": {"agree": 10, "disagree": 0}}, "HSE06 against r²SCAN": {"on_each_member's_sign": {"agree": 5, "disagree": 0}, "on_each_pair's_order": {"agree": 10, "disagree": 0}, "mean_difference": 0.286, "mean_absolute_difference_as_percent_of_the_mean_size": 11.9, "mean_absolute_difference_in_changes_between_members_as_percent_of_their_mean_size": 36.6}, "dielectric-dependent r²SCAN hybrid against r²SCAN": {"on_each_member's_sign": {"agree": 5, "disagree": 0}, "on_each_pair's_order": {"agree": 10, "disagree": 0}, "mean_difference": 0.224, "mean_absolute_difference_as_percent_of_the_mean_size": 9.3, "mean_absolute_difference_in_changes_between_members_as_percent_of_their_mean_size": 23.2}}}]}